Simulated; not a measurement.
{"formula": "Pu3Ir4P4", "space_group": "Immm", "property": "band gap", "method": {"name": "HSE06, without phonons or spin–orbit coupling", "program": "dft", "known_error": "In our tests HSE06 closed several narrow gaps, of up to 0.3 eV, and an optical one of 0.75 eV. A zero can also be false where the real crystal has a lower symmetry."}, "notes": ["The run keeps the crystal's symmetry, so it could miss a gap that needs orbitals or charges to order.", "The remaining notes are on the crystal's structure and ground state.", "A partly filled 5f shell has several states in r²SCAN, and a calculation can end in one that is up to 0.1 eV per atom above the lowest, with another gap and another ranking of the magnetic orders. In our tests, r²SCAN's volumes for metals with moments on plutonium ran from 6% too small to 10% too large.", "The ground state's moments on plutonium are the spins alone, without the orbital moments that spin–orbit coupling brings. The real moments on plutonium, and their order, may be quite different, and in many such metals they vanish.", "DFT can miss strong correlation in the 5f bands of plutonium, so the real states at the Fermi level may be quite different.", "r²SCAN can give a metal moments that are too large, or that the real one lacks, and can choose the wrong order."], "caution": "Some of these results are doubtful; see the notes after them.", "values": {"band_gap_eV": 0.0}, "structure": {"cell": {"a": 3.96, "b": 4.049, "c": 24.089}, "sites": [["Pu", "2a", 0, 0, 0], ["Pu", "4j", 0.5, 0, 0.3571], ["Ir", "4i", 0, 0, 0.2474], ["Ir", "4j", 0.5, 0, 0.098], ["P", "4i", 0, 0, 0.4516], ["P", "4j", 0.5, 0, 0.1936]], "relaxed_in": "r²SCAN", "starting_structure": "a guess, made by putting other elements into another crystal's structure, and relaxing or resizing it with learned potentials"}, "ground_state": {"method": "r²SCAN", "program": "dft", "energy_above_hull_meV_per_atom": 0, "band_gap_eV": 0.0, "band_gap_with_spin_orbit_eV": 0.0, "magnetic_order": "ferrimagnetic", "kind_of_order_is_decided_in_this_method": false}, "notes_on_the_results": {"notes": ["Neither spin has a gap at the Fermi level in HSE06.", "The moments change markedly in HSE06: one on Pu is 4.81 μB and has turned over, against 4.90 μB in r²SCAN.", "The remaining notes are on the crystal's structure and ground state.", "The magnetic order is undecided, since the lowest states are too close to rank with confidence.", "Spin–orbit coupling takes the ground state's density of states at the Fermi level from 0.54 to 0.82 per eV per atom. So large a change may come from a sharp peak, and is then unreliable."]}, "run_times": {"this_property": ["HSE06 single point with band energies (11 atoms, 147 k-points, bands at 12 k-points, spin-polarised): 18 min on 16 vCPUs (AMD EPYC).", "HSE06 single point with band energies (11 atoms, 147 k-points, bands at 12 k-points, spin-polarised): 26 min on 32 vCPUs (AMD EPYC).", "PBEsol+U single point, with its SCF unconverged (11 atoms, 25 k-points, spin-polarised): 31 s on 4 vCPUs (AMD EPYC).", "PBEsol+U single point, 3 runs (11 atoms, 25 k-points, spin-polarised): 14 to 88 s each on 4 vCPUs (AMD EPYC), summing to 2.3 min.", "PBEsol+U search for the lowest filling of the orbitals (11 atoms, 25 k-points, spin-polarised, light settings): 3.1 min on 4 vCPUs (AMD EPYC).", "HSE06 single point with band energies, with its SCF unconverged, 4 runs (11 atoms, 147 k-points, bands at 12 k-points, spin-polarised): 85 s to 2.4 min each on 32 vCPUs (AMD EPYC), summing to 7.6 min.", "Together these used 23 vCPU-hours."]}}